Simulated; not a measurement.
{"series": "Capture at the (0/-1) level of H_i in α-Al₂O₃, alone and with a neighbouring defect", "what_changes": "the neighbour", "about": "These values are gathered from the members' own records, and the series may have further members that aren't given here. A pair of members is compared in the methods that have both. The methods disagree on it if two put it in opposite orders, each by more than any stated margin, and it's otherwise too close to tell if one is within that margin. Signs are counted likewise. A percentage is null where the mean size is within the margin. Agreement between methods doesn't show that they're right.", "quantities": [{"quantity": "the level above the valence band, in eV", "methods_and_checks": ["DFT, in supercells of 120 to 224 sites, with the screened hybrid HSE06, r²SCAN with 1/ε∞ of exact exchange (DD-r²SCAN), the middle-range hybrid HISS and plain r²SCAN. Each has its own band edges and its own curves, along the line between the two charges' minima. A small v is a vacancy. HSE06's levels passed their lab check, missing 55 measured ones, mostly in Si, Ge and GaN, by 0.13 eV on average (10% of the gap), while HISS's and r²SCAN's failed it. HSE06's differences within a host missed by 0.14 eV, nearly their own mean size, its only three in oxides were about 0.4 eV too shallow, and no gate oxide or silicon nitride was checked."], "members": [{"member": "H_i", "note": "0 is never the stable charge.", "HSE06": 4.9, "DD-r²SCAN": 6.06, "HISS": 5.57, "r²SCAN": 4.17}, {"member": "v_Al–H_i", "note": "Its own record has further notes.", "HSE06": 1.38, "DD-r²SCAN": 2.47, "HISS": 1.92, "r²SCAN": 0.74}, {"member": "v_O–H_i", "note": "0 is never the stable charge. Its own record has further notes.", "HSE06": 6.93, "DD-r²SCAN": 8.26, "HISS": 7.76, "r²SCAN": 6.22}, {"member": "C_Al–H_i", "note": "-1 is never the stable charge. Its own record has further notes.", "HSE06": 5.65, "DD-r²SCAN": 6.49, "HISS": 6.22, "r²SCAN": 4.61}, {"member": "C_O–H_i", "HSE06": 3.61, "DD-r²SCAN": 4.8, "HISS": 4.3, "r²SCAN": 2.94}, {"member": "H_i–O_i", "note": "0 is never the stable charge. Its own record has further notes.", "HSE06": 3.37, "DD-r²SCAN": 4.45, "HISS": 3.9, "r²SCAN": 2.67}, {"member": "Si_Al–H_i", "HSE06": 6.45, "DD-r²SCAN": 7.48, "HISS": 7.16, "r²SCAN": 5.61}, {"member": "Ga_Al–H_i", "note": "0 is never the stable charge.", "HSE06": 4.53, "DD-r²SCAN": 5.69, "HISS": 5.2, "r²SCAN": 3.78}, {"member": "Ge_Al–H_i", "HSE06": 5.8, "DD-r²SCAN": 6.84, "HISS": 6.46, "r²SCAN": 4.94}, {"member": "Zr_Al–H_i", "HSE06": 6.97, "DD-r²SCAN": 8.0, "HISS": 7.59, "r²SCAN": 6.24}, {"member": "La_Al–H_i", "note": "0 is never the stable charge.", "HSE06": 4.78, "DD-r²SCAN": 5.92, "HISS": 5.43, "r²SCAN": 4.04}, {"member": "Hf_Al–H_i", "HSE06": 7.54, "DD-r²SCAN": 8.6, "HISS": 8.21, "r²SCAN": 6.77}], "agreement": {"margin": 0.03, "all methods": {"on_each_member's_sign": {"agree": 12, "disagree": 0}, "on_each_pair's_order": {"agree": 65, "disagree": 1}}, "DD-r²SCAN against HSE06": {"on_each_member's_sign": {"agree": 12, "disagree": 0}, "on_each_pair's_order": {"agree": 65, "disagree": 1}, "mean_difference": 1.1, "mean_absolute_difference_as_percent_of_the_mean_size": 21.2, "mean_absolute_difference_in_changes_between_members_as_percent_of_their_mean_size": 6.3}, "HISS against HSE06": {"on_each_member's_sign": {"agree": 12, "disagree": 0}, "on_each_pair's_order": {"agree": 65, "disagree": 1}, "mean_difference": 0.651, "mean_absolute_difference_as_percent_of_the_mean_size": 12.6, "mean_absolute_difference_in_changes_between_members_as_percent_of_their_mean_size": 4.4}, "r²SCAN against HSE06": {"on_each_member's_sign": {"agree": 12, "disagree": 0}, "on_each_pair's_order": {"agree": 65, "disagree": 0, "too_close_to_tell": 1}, "mean_difference": -0.765, "mean_absolute_difference_as_percent_of_the_mean_size": 14.8, "mean_absolute_difference_in_changes_between_members_as_percent_of_their_mean_size": 5.5}}}, {"quantity": "the mean of the two charges' relaxation energies, in eV", "methods_and_checks": ["DFT, in supercells of 120 to 224 sites, with the screened hybrid HSE06, r²SCAN with 1/ε∞ of exact exchange (DD-r²SCAN), the middle-range hybrid HISS and plain r²SCAN. Each has its own band edges and its own curves, along the line between the two charges' minima. A small v is a vacancy. These missed their lab check: 20 in HSE06, mostly in GaN, were too large by 0.17 eV on average (53% of their mean), as an offset and not a factor, though changes within a host were good to 28%."], "members": [{"member": "H_i", "note": "0 is never the stable charge.", "HSE06": 2.44, "DD-r²SCAN": 2.66, "HISS": 2.68, "r²SCAN": 2.37}, {"member": "v_Al–H_i", "note": "Its own record has further notes.", "HSE06": 1.17, "DD-r²SCAN": 1.62, "HISS": 1.62, "r²SCAN": 0.69}, {"member": "v_O–H_i", "note": "0 is never the stable charge. Its own record has further notes.", "HSE06": 2.11, "DD-r²SCAN": 2.23, "HISS": 2.26, "r²SCAN": 2.06}, {"member": "C_Al–H_i", "note": "-1 is never the stable charge. Its own record has further notes. HSE06's, DD-r²SCAN's, HISS's and r²SCAN's rest on an extended curve.", "HSE06": 3.88, "r²SCAN": 3.64}, {"member": "C_O–H_i", "HSE06": 1.56, "DD-r²SCAN": 1.67, "HISS": 1.68, "r²SCAN": 1.51}, {"member": "H_i–O_i", "note": "0 is never the stable charge. Its own record has further notes.", "HSE06": 2.67, "DD-r²SCAN": 2.93, "HISS": 2.91, "r²SCAN": 2.47}, {"member": "Si_Al–H_i", "note": "r²SCAN's rests on an extended curve.", "HSE06": 1.77, "DD-r²SCAN": 1.95, "HISS": 1.95, "r²SCAN": 1.72}, {"member": "Ga_Al–H_i", "note": "0 is never the stable charge.", "HSE06": 2.19, "DD-r²SCAN": 2.41, "HISS": 2.43, "r²SCAN": 2.11}, {"member": "Ge_Al–H_i", "HSE06": 2.04, "DD-r²SCAN": 2.38, "HISS": 2.35, "r²SCAN": 1.93}, {"member": "Zr_Al–H_i", "HSE06": 1.1, "DD-r²SCAN": 1.16, "HISS": 1.16, "r²SCAN": 1.09}, {"member": "La_Al–H_i", "note": "0 is never the stable charge.", "HSE06": 2.44, "DD-r²SCAN": 2.66, "HISS": 2.68, "r²SCAN": 2.36}, {"member": "Hf_Al–H_i", "note": "r²SCAN's rests on an extended curve.", "HSE06": 1.11, "DD-r²SCAN": 1.17, "HISS": 1.15, "r²SCAN": 1.13}]}, {"quantity": "the classical barrier to capturing an electron, in eV, where the level is in the gap and the curves give one under 2.5", "methods_and_checks": ["DFT, in supercells of 120 to 224 sites, with the screened hybrid HSE06, r²SCAN with 1/ε∞ of exact exchange (DD-r²SCAN), the middle-range hybrid HISS and plain r²SCAN. Each has its own band edges and its own curves, along the line between the two charges' minima. A small v is a vacancy. These missed their lab check: half of 16 in HSE06 were 0.12 to 2.3 eV where the measured activation energy is under 0.09, so a high one doesn't show that the real capture is slow."], "members": [{"member": "H_i", "note": "0 is never the stable charge.", "HSE06": 0.09, "r²SCAN": 0.05}, {"member": "v_Al–H_i", "note": "Its own record has further notes. HSE06's is over 2.5. In HSE06 the carrier moves to other atoms on the way to the conduction band, and the curves follow it."}, {"member": "v_O–H_i", "note": "0 is never the stable charge. Its own record has further notes.", "DD-r²SCAN": 0.0, "HISS": 0.02}, {"member": "C_Al–H_i", "note": "-1 is never the stable charge. Its own record has further notes. HSE06's and r²SCAN's rest on an extended curve."}, {"member": "C_O–H_i"}, {"member": "H_i–O_i", "note": "0 is never the stable charge. Its own record has further notes. HSE06's is not found, as the level stops moving."}, {"member": "Si_Al–H_i", "note": "DD-r²SCAN's, HISS's and r²SCAN's rest on an extended curve.", "HSE06": 0.0, "DD-r²SCAN": 0.06, "HISS": 0.01, "r²SCAN": 0.01}, {"member": "Ga_Al–H_i", "note": "0 is never the stable charge."}, {"member": "Ge_Al–H_i", "note": "DD-r²SCAN's and HISS's rest on an extended curve.", "HSE06": 0.0, "DD-r²SCAN": 0.03, "HISS": 0.01, "r²SCAN": 0.0}, {"member": "Zr_Al–H_i", "HSE06": 0.0, "r²SCAN": 0.01}, {"member": "La_Al–H_i", "note": "0 is never the stable charge.", "r²SCAN": 0.08}, {"member": "Hf_Al–H_i", "note": "DD-r²SCAN's and HISS's rest on an extended curve.", "HSE06": 0.06, "DD-r²SCAN": 0.03, "HISS": 0.0}]}, {"quantity": "the classical barrier to capturing a hole, in eV, where the level is in the gap and the curves give one under 2.5", "methods_and_checks": ["DFT, in supercells of 120 to 224 sites, with the screened hybrid HSE06, r²SCAN with 1/ε∞ of exact exchange (DD-r²SCAN), the middle-range hybrid HISS and plain r²SCAN. Each has its own band edges and its own curves, along the line between the two charges' minima. A small v is a vacancy. These missed their lab check: half of 16 in HSE06 were 0.12 to 2.3 eV where the measured activation energy is under 0.09, so a high one doesn't show that the real capture is slow."], "members": [{"member": "H_i", "note": "0 is never the stable charge. HISS's and r²SCAN's rest on an extended curve."}, {"member": "v_Al–H_i", "note": "Its own record has further notes. HSE06's, DD-r²SCAN's, HISS's and r²SCAN's rest on an extended curve.", "HSE06": 0.01, "HISS": 0.03, "r²SCAN": 0.0}, {"member": "v_O–H_i", "note": "0 is never the stable charge. Its own record has further notes. HSE06's is over 2.5."}, {"member": "C_Al–H_i", "note": "-1 is never the stable charge. Its own record has further notes. HSE06's is over 2.5."}, {"member": "C_O–H_i", "note": "HISS's rests on an extended curve."}, {"member": "H_i–O_i", "note": "0 is never the stable charge. Its own record has further notes. HSE06's is 0.1 to 0.2, by where the extension begins. r²SCAN's rests on an extended curve. In HSE06 the range of the hole's barrier includes an extension from a point at which two orbitals seem to mix, which tends to be too high.", "r²SCAN": 0.02}, {"member": "Si_Al–H_i", "note": "HSE06's is over 2.5."}, {"member": "Ga_Al–H_i", "note": "0 is never the stable charge."}, {"member": "Ge_Al–H_i", "note": "HSE06's is over 2.5."}, {"member": "Zr_Al–H_i", "note": "HSE06's is over 2.5."}, {"member": "La_Al–H_i", "note": "0 is never the stable charge. DD-r²SCAN's, HISS's and r²SCAN's rest on an extended curve."}, {"member": "Hf_Al–H_i", "note": "HSE06's is over 2.5."}]}]}